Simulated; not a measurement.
{"formula": "Cu2ScGaO4", "space_group": "P-3m1", "property": "Seebeck coefficient against doping and temperature", "of": {"carriers": "electrons"}, "method": {"name": "Boltzmann equation at a constant relaxation time, on HSE06's bands with spin–orbit coupling, as our own script fitted them to its levels and r²SCAN's", "program": "The DFT code and BoltzTraP2 26.3.1", "known_error": "In our only tests with gaps over 1 eV in r²SCAN, on three oxides and TiCoSb, whose gaps reach 2.2 eV, it fell short of all 14 measured coefficients, typically by a third. Our checks add no k-points between the lines that a note describes, so a value can occasionally be off by several times what they show, above all where many bands cross near an edge, as in a supercell."}, "notes": ["Each mass is that of one parabolic band with as many electrons and the same conductivity or Seebeck coefficient.", "The values without an axis are for grains of all orientations side by side.", "While one sign of carrier conducts, the coefficient depends on how the relaxation time changes with energy, and not on its length. The second set of values has scattering in proportion to the density of states, which in doped crystals missed measurements by more, nearly always falling short, and sometimes had the wrong sign.", "The highest power factor is sought among the dopings of 10¹⁷ to 10²¹ per cm³ that give the coefficient the carriers' own sign, and leave the Fermi level within 0.5 eV of the gap.", "Doping only moves the Fermi level in the static crystal's bands, which is crude at 10²¹ per cm³. Phonon drag and polarons are left out, and whether the crystal can be so doped or so heated isn't calculated.", "The remaining notes are on the crystal's structure and ground state.", "r²SCAN binds monovalent Cu in oxides too weakly against divalent Cu and the metal, by about 0.1 eV for each Cu atom in our test against measurement. So it makes Cu₂O unstable against CuO and Cu, though the real one is stable.", "r²SCAN puts Cu's and Ag's filled d levels too high, so such a compound's gap is typically 0.8 to 1.5 eV too narrow, and can close."], "caution": "Some of these results are doubtful; see the notes after them.", "values": {"net_doping_per_cm3": [1e+18, 1e+19, 1e+20, 1e+21], "seebeck_coefficient_microvolt_per_K": {"300 K": [-403, -213, -70, null], "600 K": [-495, -300, -126, null], "900 K": [-548, -351, -166, null]}, "seebeck_coefficient_with_scattering_by_density_of_states_microvolt_per_K": {"300 K": [-355, -169, -38, null], "600 K": [-443, -248, -84, null], "900 K": [-496, -300, -124, null]}, "seebeck_coefficient_by_axis_microvolt_per_K": {"a": {"300 K": [-405, -215, -74, null], "600 K": [-502, -306, -134, null], "900 K": [-556, -360, -175, null]}, "c": {"300 K": [-397, -206, -55, null], "600 K": [-475, -279, -96, null], "900 K": [-516, -318, -128, null]}}, "conductivity_over_relaxation_time_1e18_per_ohm_m_s": {"300 K": [0.056, 0.55, 5.1, null], "600 K": [0.053, 0.52, 4.9, null], "900 K": [0.049, 0.49, 4.6, null]}, "conductivity_over_relaxation_time_by_axis_1e18_per_ohm_m_s": {"a": {"300 K": [0.062, 0.61, 5.9, null], "600 K": [0.06, 0.6, 5.8, null], "900 K": [0.058, 0.58, 5.7, null]}, "c": {"300 K": [0.044, 0.43, 3.5, null], "600 K": [0.038, 0.37, 3.0, null], "900 K": [0.031, 0.31, 2.6, null]}}, "fermi_level_above_the_conduction_band_bottom_eV": {"300 K": [-0.06, 0.01, 0.15, null], "600 K": [-0.17, -0.04, 0.13, null], "900 K": [-0.3, -0.12, 0.1, null]}, "conductivity_mass_in_electron_masses": {"300 K": [0.5, 0.51, 0.55, null], "600 K": [0.54, 0.54, 0.58, null], "900 K": [0.57, 0.57, 0.61, null]}, "seebeck_mass_in_electron_masses": {"300 K": [0.49, 0.5, 0.52, null], "600 K": [0.51, 0.51, 0.52, null], "900 K": [0.51, 0.51, 0.51, null]}, "highest_power_factor_over_relaxation_time_1e10_W_per_m_K2_s": {"300 K": 2.9, "600 K": 7.8, "900 K": 13}, "doping_at_that_power_factor_per_cm3": {"300 K": 3e+19, "600 K": 8e+19, "900 K": 1e+20}, "seebeck_coefficient_at_that_power_factor_microvolt_per_K": {"300 K": -133, "600 K": -138, "900 K": -152}, "gap_of_these_bands_eV": 2.5}, "structure": {"cell": {"a": 3.092, "c": 11.411}, "sites": [["Cu", "2d", "1/3", "2/3", 0.2538], ["Sc", "1a", 0, 0, 0], ["Ga", "1b", 0, 0, 0.5], ["O", "2d", "1/3", "2/3", 0.0937], ["O", "2d", "1/3", "2/3", 0.4154]], "relaxed_in": "r²SCAN", "starting_structure": "a calculated one from the Open Quantum Materials Database"}, "ground_state": {"method": "r²SCAN", "program": "dft", "energy_above_hull_meV_per_atom": 38, "magnetic_order": "none"}, "notes_on_the_results": {"notes": ["The bands are r²SCAN's, corrected by a fit to HSE06's own levels at 48 k-points. Near the edges the fit misses a point that is left out of it by about 3 meV, on average.", "The bands have a gap of 2.50 eV, against a gap of 1.38 eV in r²SCAN with spin–orbit coupling.", "Within 0.3 eV of their bottom, the conduction bands have minima at Γ (one valley).", "The sums count the calculated bands' states within 1.2 eV of the band edges, with BoltzTraP2's limit on the Fermi function's argument (fd._FD_XMAX) set to 60. For the second set, our script finds the mean squared velocity at each energy in bins of 0.005 meV, on up to eight randomly shifted k-meshes.", "BoltzTraP2 interpolated the bands from 408 k-points that symmetry leaves distinct, and misses further points near the edges by about 1 meV. The crystal's lattice planes lie up to 11.4 Å apart, so each k-point near a band edge was put on a line of 16 across the zone, at right angles to those planes. As a check, the sums were repeated with lines of half as many, and with a Fourier series that is smoother from one line to the next, each time with other random shifts. That changes the given tables of Seebeck coefficients and conductivities by 1% or less, with a coefficient's size taken as at least 86 μV/K and at most 500.", "A null Seebeck coefficient at one doping is where the Fermi level would lie over 0.5 eV beyond the gap, which wasn't calculated."]}, "run_times": {"this_property": ["r²SCAN+SOC single point with band energies, 2 runs (8 atoms, 144 k-points): 5 s (bands at 69 k-points) and 22 s (bands at 160 k-points) on 16 vCPUs.", "r²SCAN+SOC single point with band energies, 2 runs (8 atoms, 144 k-points): 20 s (bands at 12 k-points) and 21 s (bands at 14 k-points) on 4 vCPUs (Intel Xeon).", "Gaussian-process model of a hybrid's correction to the bands, 3 runs: 1 to 2 s each on 4 vCPUs (AMD EPYC), summing to 5 s.", "HSE06+SOC single point with band energies, 2 runs (8 atoms, 54 k-points, light settings): 29 s (bands at 20 k-points) and 44 s (bands at 16 k-points) on 16 vCPUs.", "r²SCAN+SOC single point with band energies, 2 runs (8 atoms, 144 k-points): 26 s (bands at 110 k-points) and 26 s (bands at 109 k-points) on 16 vCPUs (Intel Xeon).", "BoltzTraP2, band interpolation and Boltzmann transport, 3 runs (8 atoms, 4 bands): from 10 s (220 irreducible k-points) to 21 s (408 irreducible k-points) on 4 vCPUs (AMD EPYC), summing to 48 s.", "BoltzTraP2, band interpolation and search for valleys (8 atoms, 4 bands, 195 irreducible k-points): 3 s on 4 vCPUs (AMD EPYC).", "Together these used 47 vCPU-minutes."]}}